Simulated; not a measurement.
{"formula": "ZrSe2", "space_group": "P6_3mc", "property": "Seebeck coefficient against doping and temperature", "of": {"carriers": "holes"}, "method": {"name": "Boltzmann equation at a constant relaxation time, on r²SCAN's bands with spin–orbit coupling and without rVV10", "program": "The DFT code and BoltzTraP2 26.3.1", "known_error": "In our tests on 18 doped crystals with gaps under 1 eV in r²SCAN, it missed 76 measured coefficients by 24 μV/K in the median, and nine in ten by under 100. Our checks add no k-points between the lines that a note describes, so a value can occasionally be off by several times what they show, above all where many bands cross near an edge, as in a supercell."}, "notes": ["Each mass is that of one parabolic band with as many holes and the same conductivity or Seebeck coefficient. Those are of the holes alone, and count the undoped crystal's own among them.", "The values without an axis are for grains of all orientations side by side.", "While one sign of carrier conducts, the coefficient depends on how the relaxation time changes with energy, and not on its length. The second set of values has scattering in proportion to the density of states, which in doped crystals missed measurements by more, nearly always falling short, and sometimes had the wrong sign.", "The highest power factor is sought among the dopings of 10¹⁷ to 10²¹ per cm³ that give the coefficient the carriers' own sign, and leave the Fermi level within 0.5 eV of the gap.", "Doping only moves the Fermi level in the static crystal's bands, which is crude at 10²¹ per cm³. Phonon drag and polarons are left out, and whether the crystal can be so doped or so heated isn't calculated."], "caution": "Some of these results are doubtful; see the notes after them.", "structure": {"cell": {"a": 3.791, "c": 12.539}, "sites": [["Zr", "2b", "1/3", "2/3", 0], ["Se", "2a", 0, 0, 0.1252], ["Se", "2b", "1/3", "2/3", 0.3752]], "relaxed_in": "r²SCAN+rVV10", "starting_structure": "a calculated one from the Open Quantum Materials Database"}, "values": {"net_doping_per_cm3": [1e+18, 1e+19, 1e+20, 1e+21], "seebeck_coefficient_microvolt_per_K": {"300 K": [468, 278, 124, 31], "600 K": [408, 384, 202, 64], "900 K": [20, 238, 250, 95]}, "seebeck_coefficient_with_scattering_by_density_of_states_microvolt_per_K": {"300 K": [372, 188, 66, 14], "600 K": [460, 303, 136, 32], "900 K": [280, 310, 186, 50]}, "seebeck_coefficient_by_axis_microvolt_per_K": {"a": {"300 K": [454, 266, 118, 34], "600 K": [353, 377, 200, 69], "900 K": [-67, 183, 250, 101]}, "c": {"300 K": [519, 322, 138, 26], "600 K": [581, 401, 208, 52], "900 K": [464, 419, 250, 78]}}, "conductivity_over_relaxation_time_1e18_per_ohm_m_s": {"300 K": [0.064, 0.62, 5.5, 40], "600 K": [0.071, 0.53, 5.0, 39], "900 K": [0.57, 0.75, 4.6, 37]}, "conductivity_over_relaxation_time_by_axis_1e18_per_ohm_m_s": {"a": {"300 K": [0.076, 0.72, 5.9, 43], "600 K": [0.082, 0.58, 5.4, 42], "900 K": [0.72, 0.86, 5.0, 41]}, "c": {"300 K": [0.039, 0.41, 4.7, 34], "600 K": [0.051, 0.43, 4.3, 32], "900 K": [0.28, 0.53, 3.9, 30]}}, "undoped_seebeck_coefficient_microvolt_per_K": {"300 K": 116, "600 K": 11, "900 K": -14}, "undoped_seebeck_coefficient_with_scattering_by_density_of_states_microvolt_per_K": {"300 K": 931, "600 K": 431, "900 K": 269}, "undoped_seebeck_coefficient_by_axis_microvolt_per_K": {"a": {"300 K": -27, "600 K": -103, "900 K": -102}, "c": {"300 K": 1144, "600 K": 643, "900 K": 469}}, "undoped_conductivity_over_relaxation_time_1e18_per_ohm_m_s": {"300 K": 4.3e-05, "600 K": 0.045, "900 K": 0.57}, "undoped_conductivity_over_relaxation_time_by_axis_1e18_per_ohm_m_s": {"a": {"300 K": 5.6e-05, "600 K": 0.058, "900 K": 0.72}, "c": {"300 K": 1.6e-05, "600 K": 0.021, "900 K": 0.26}}, "undoped_carriers_of_each_sign_per_cm3": {"300 K": 390000000000000.0, "600 K": 4.7e+17, "900 K": 6.5e+18}, "fermi_level_below_the_valence_band_top_eV": {"300 K": [-0.07, 0.0, 0.09, 0.31], "600 K": [-0.2, -0.09, 0.05, 0.3], "900 K": [-0.22, -0.17, 0.0, 0.29]}, "conductivity_mass_in_electron_masses": {"300 K": [0.44, 0.45, 0.51, 0.7], "600 K": [0.53, 0.53, 0.56, 0.72], "900 K": [0.59, 0.59, 0.61, 0.75]}, "seebeck_mass_in_electron_masses": {"300 K": [0.82, 0.85, 1.0, 1.0], "600 K": [1.0, 1.0, 1.1, 1.1], "900 K": [1.1, 1.1, 1.1, 1.1]}, "highest_power_factor_over_relaxation_time_1e10_W_per_m_K2_s": {"300 K": 8.4, "600 K": 23, "900 K": 38}, "doping_at_that_power_factor_per_cm3": {"300 K": 1e+20, "600 K": 3e+20, "900 K": 4e+20}, "seebeck_coefficient_at_that_power_factor_microvolt_per_K": {"300 K": 108, "600 K": 139, "900 K": 150}, "gap_of_these_bands_eV": 0.61}, "ground_state": {"method": "r²SCAN+rVV10", "program": "dft", "energy_above_hull_meV_per_atom": 6, "magnetic_order": "none"}, "notes_on_the_results": {"notes": ["The undoped crystal's own electrons and holes change the coefficient by 10 μV/K or more up to 10¹⁸ per cm³ at 600 K and up to 10¹⁹ at 900 K, and the second set's often at heavier doping and lower temperature too. Those values hang on the gap, and on giving electrons and holes the same relaxation time. r²SCAN usually makes a gap too narrow. HSE06 gives these bands a gap of 0.92 eV.", "The bands have a gap of 0.61 eV, against a gap of 0.77 eV without spin–orbit coupling.", "The sums count the calculated bands' states within 1.2 eV of the band edges, with BoltzTraP2's limit on the Fermi function's argument (fd._FD_XMAX) set to 60. For the second set, our script finds the mean squared velocity at each energy in bins of 0.005 meV, on up to eight randomly shifted k-meshes.", "BoltzTraP2 interpolated the bands from 767 k-points that symmetry leaves distinct, and misses further points near the edges by about 1 meV. The crystal's lattice planes lie up to 12.5 Å apart, so each k-point near a band edge was put on a line of 12 across the zone, at right angles to those planes. As a check, the sums were repeated with lines of half as many, and with a Fourier series that is smoother from one line to the next, each time with other random shifts. That changes the given tables of Seebeck coefficients and conductivities by 5% or less, with a coefficient's size taken as at least 86 μV/K and at most 500.", "The undoped values hang on the gap, and the coefficient above all on the assumption that electrons and holes have the same relaxation time. At 900 K the two sets disagree even in its sign, so the bands alone don't settle it. At 300 K they hold only for a perfect crystal, since a real one's defects can outnumber so few carriers.", "The remaining notes are on the crystal's structure and ground state.", "The crystal's relaxation began in space group Cmc2_1 with 6 atoms in the primitive cell, and ended within 0.03 Å of the higher symmetry of space group P6_3mc.", "The crystal lies 6 meV per atom above another structure of this formula, one from the Materials Project in space group P-3m1.", "At its size, the gap in r²SCAN+rVV10 is typically 20 to 40% too narrow, by our tests, and can be under half the real one."]}, "run_times": {"this_property": ["r²SCAN single point, 2 runs (6 atoms): 10 s (72 k-points) and 14 s (300 k-points) on 4 vCPUs.", "r²SCAN single point with band energies, 2 runs (6 atoms, 144 k-points): 11 s (bands at 13 k-points) and 24 s (bands at 154 k-points) on 4 vCPUs.", "r²SCAN+SOC single point with band energies, 3 runs (6 atoms, 128 k-points): from 17 s (bands at 62 k-points) to 42 s (bands at 249 k-points) on 16 vCPUs (AMD EPYC), summing to 90 s.", "r²SCAN+SOC single point with band energies, 2 runs (6 atoms, 128 k-points, bands at 163 k-points): 4.7 to 5.0 min each on 4 vCPUs (Intel Xeon).", "BoltzTraP2, band interpolation and Boltzmann transport, 3 runs (6 atoms, 20 bands): from 28 s (638 irreducible k-points) to 36 s (767 irreducible k-points) on 4 vCPUs (AMD EPYC), summing to 93 s.", "Together these used 73 vCPU-minutes."]}}